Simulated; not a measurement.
{"formula": "CmBN2", "space_group": "R-3c", "property": "refractive index and optical absorption", "method": {"name": "r²SCAN by independent particles, moved to HSE06's gap, without excitons, local fields, phonons or spin–orbit coupling", "program": "dft", "known_error": "We have no test on magnets, and in our tests on 54 other crystals with direct gaps over 1.2 eV, it missed the refractive index measured below the gap by 3% on average."}, "notes": ["In a magnet one shift for all transitions is crude, and those within an ion's own shell, which colour many such crystals, are missing. If p, d or f levels of Cm form a band edge, spin–orbit coupling mixes them, which can brighten a weak or forbidden transition, though not one that parity forbids. r²SCAN misplaces the f levels of Cm, so the transitions from or to them are unreliable.", "Spin–orbit coupling, which is left out, narrows the band gap by an estimated 0.23 eV, and may move the onsets by as much.", "The onsets share the error of HSE06's gap. We have no test on such magnets, and in our tests on four magnetic dioxides of actinides HSE06 missed the measured gap by 0.3 eV on average.", "The remaining notes are on the crystal's structure and ground state.", "Nearly all the compounds of Cm from which the hull is built are copies of like elements' compounds, so a missing competing phase is likelier than usual.", "The gap in r²SCAN is typically 20 to 30% too narrow, by our tests.", "With spin–orbit coupling a gap in r²SCAN is usually too narrow, so it needn't be nearer the real one than the gap without.", "r²SCAN can choose the wrong magnetic order, or give one to a crystal that really has none."], "caution": "The crystal's structure or ground state is in some doubt; see the notes after the results.", "structure": {"cell": {"a": 12.05, "c": 6.826}, "sites": [["Cm", "18e", 0.4538, 0, 0.25], ["B", "18e", 0.1199, 0, 0.25], ["N", "18e", 0.2419, 0, 0.25], ["N", "18e", 0.8771, 0, 0.25]], "relaxed_in": "r²SCAN", "starting_structure": "a guess, made by putting other elements into another crystal's structure, with its cell estimated from like compounds, by learned potentials and a fit to DFT's volumes"}, "values": {"refractive_index_at_long_wavelengths": 2.5, "electronic_permittivity": 6.26, "refractive_index_at_589_nm": 2.62, "refractive_index_at_589_nm_by_polarisation": {"across c": 2.65, "along c": 2.57}, "birefringence_at_long_wavelengths": 0.071, "birefringence_at_589_nm": 0.075, "abbe_number": 16, "onset_of_direct_absorption_at_1_per_μm_eV": 3.41, "onset_above_band_gap_eV": 0.01, "onset_of_direct_absorption_at_10_per_μm_eV": 3.79, "direct_absorption_at_589_nm_per_μm": 0, "efficiency_of_an_ideal_solar_cell_0.5_μm_thick_by_direct_absorption_percent": 1.6}, "ground_state": {"method": "r²SCAN", "program": "dft", "energy_above_hull_meV_per_atom": 0, "magnetic_order": "antiferromagnetic"}, "notes_on_the_results": {"notes": ["Every transition is moved up by 0.74 eV, which makes the least direct gap 3.40 eV, as in HSE06. That is also its band gap.", "The transition across r²SCAN's least direct gap is weak: its Kane energy 2|p|²/m is 0.52 eV, as a mean over polarisations (0.39 across c and 0.77 along c). Several states lie at each end, and the Kane energy is summed over those at one end. The first transition at that point whose mean Kane energy is 1 eV or more lies 0.68 eV higher.", "The polarisations' onsets lie close together: their spread, from where one reaches 1 per μm to where all do, is 0.02 eV.", "Up to 10 eV, the mean ε₂, smoothed by 0.1 eV, has peaks of 6.5 at 4.7 eV, 6.0 at 6.9 eV and 6.0 at 8.8 eV.", "The remaining notes are on the crystal's structure and ground state.", "The ground state's band edges weren't searched for again with spin–orbit coupling, so its gap with that may be too wide."]}, "run_times": {"this_property": ["HSE06 single point with band energies (48 atoms, 3×3×3 k-mesh, bands at 4 k-points, spin-polarised): 10 min on 32 vCPUs (Intel Xeon).", "r²SCAN single point with independent-particle optics, 2 runs (48 atoms, 108 k-points, spin-polarised): 49 s (1 k-point for the optics, 215 empty bands) and 4.7 h (273 empty bands, k·p interpolation between the k-points) on 16 vCPUs.", "Together these used 80 vCPU-hours."]}}